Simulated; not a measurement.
{"material": "amorphous Nb₂Sr₂O₇ on Si", "family": "amorphous insulators on silicon, germanium and other cubic channels", "design": {"channel": "Si", "host": "Sr", "guest": "Nb", "share": 0.5, "nitrogen": 0}, "what": "one cell of amorphous Nb₂Sr₂O₇", "formula": "Nb18Sr18O63", "method": "Quenched from the melt with the learned potential PET-MAD, which also gave the vibrations, and relaxed with its cell in r²SCAN (our DFT code). The gap with vibrations is from one snapshot, so its difference from the gap at rest is noisy. A gap is at Γ. It passes over one filled level for every 20 anions, and up to as many empty ones that are spread over fewer than ten atoms. The number of empty levels that are passed over is 2 in r²SCAN, 1 in HSE06, and in dielectric-dependent PBE0 1 at rest and 3 in the snapshot. So those four gaps may not all end on the same level. With 1 empty level passed over in each, and the same filled ones, the gaps would be 4.44, 5.54, 6.88 and 6.34 eV. Our DFT code is version 0.2.0, and VASP is version 6.6.1, in our patched build r10. PET-MAD gives forces in two ways, as the gradient of its energy and by a quicker direct prediction, which needn't agree with it. This cell was quenched with the gradient, and the glasses in the method's own check against measurements with the direct forces. The optical permittivity is from r²SCAN in VASP.", "check_against_measurements": {"summary": "This method failed its check, against internal photoemission from one group on 12 channels and photoemission from seven groups on silicon. Between channels, a change in the insulator's conduction edge over the channel's valence edge was 0.68 eV off (root mean square), where 0.5 was allowed and predicting no change gives 0.70. A change of insulator was 0.69 eV off for electrons, against 0.64, and 0.87 for holes, against 0.92. Without silica, both were about twice as far off as predicting no change. Against internal photoemission, the conduction edges of insulators other than silica lay 0.5 eV too low on silicon, on average, and 0.5 eV too high on germanium. Barriers for holes were 0.7 eV too high on average, and Al₂O₃'s and HfO₂'s on silicon 0.9 to 2.3 eV too high. Nine of the alloy channels weren't compared, SiGe among them. The channel's gap, which the barrier for electrons subtracts, is unchecked, as are the density, the permittivity and the bonds.", "properties": {}}, "caveats": ["By our own rule, a cell is partly crystallised if its cations' strongest Bragg peak is over half a perfect crystal's. Glassy ones have 0.15 to 0.4 of it, and some lie between.", "The hybrid's gaps of these glasses can miss those of real films by about 2 eV either way. Silica's is 9.9 eV against a measured 8.9 (Afanas'ev and Stesmans, 2000)."], "quench_ps": 13.8, "partly_crystallised": false, "density_g_cm3": 4.16, "optical_permittivity_zz": 3.228, "gap_ev": {"r2scan": 4.485, "hse06": 5.538, "dielectric_dependent_pbe0": 6.876, "dielectric_dependent_pbe0_with_vibrations": 6.457}, "cations": {"Nb": {"anions_around": 4.889, "median_bond_angstrom": 1.881}, "Sr": {"anions_around": 6.667, "median_bond_angstrom": 2.564}}, "largest_force_left_ev_angstrom": 0.04, "structure_from_learned_potential": {"lattice_angstrom": [[11.996, 0.0, 0.0], [0.0, 11.996, 0.0], [0.0, 0.0, 11.996]], "sites_fractional": [["O", 0.4516, 0.1743, 0.498], ["Nb", 0.1681, 0.2142, 0.583], ["Nb", 0.3762, 0.293, 0.4416], ["O", 0.073, 0.809, 0.4585], ["O", 0.8053, 0.376, 0.3844], ["O", 0.1771, 0.0307, 0.2711], ["O", 0.1525, 0.5758, 0.5143], ["Nb", 0.6349, 0.8108, 0.5082], ["O", 0.6026, 0.9887, 0.8381], ["O", 0.7752, 0.1811, 0.8905], ["Sr", 0.1444, 0.6431, 0.1232], ["O", 0.4323, 0.8615, 0.2616], ["O", 0.5182, 0.4697, 0.6859], ["O", 0.3189, 0.297, 0.8407], ["O", 0.0461, 0.6266, 0.3143], ["Nb", 0.7487, 0.2974, 0.2678], ["O", 0.2191, 0.2512, 0.0831], ["O", 0.7618, 0.8615, 0.4378], ["Sr", 0.694, 0.804, 0.8225], ["O", 0.8374, 0.9416, 0.904], ["O", 0.428, 0.0834, 0.1998], ["Nb", 0.2479, 0.8521, 0.8798], ["O", 0.9168, 0.6017, 0.5605], ["O", 0.0321, 0.085, 0.07], ["Sr", 0.4564, 0.9476, 0.05], ["O", 0.0334, 0.2613, 0.3154], ["O", 0.0563, 0.8398, 0.1479], ["O", 0.3259, 0.7045, 0.4605], ["Sr", 0.0763, 0.6703, 0.6847], ["Sr", 0.9313, 0.305, 0.7825], ["Nb", 0.5766, 0.5517, 0.8003], ["Sr", 0.0246, 0.3309, 0.1088], ["O", 0.2307, 0.1765, 0.4307], ["O", 0.9744, 0.8553, 0.7048], ["O", 0.4716, 0.4125, 0.4536], ["O", 0.6217, 0.1779, 0.6987], ["O", 0.7325, 0.5877, 0.7891], ["Nb", 0.7106, 0.0872, 0.7856], ["O", 0.4616, 0.3128, 0.0902], ["O", 0.2746, 0.3434, 0.5531], ["O", 0.6859, 0.536, 0.5171], ["Sr", 0.9212, 0.9507, 0.5347], ["Nb", 0.1541, 0.6897, 0.4071], ["O", 0.5102, 0.6854, 0.8249], ["Sr", 0.9148, 0.7995, 0.3011], ["Sr", 0.4423, 0.6275, 0.0248], ["Nb", 0.5174, 0.2034, 0.1901], ["O", 0.6227, 0.1459, 0.0946], ["Sr", 0.0018, 0.4451, 0.4485], ["Sr", 0.1917, 0.136, 0.8975], ["O", 0.229, 0.5177, 0.7649], ["Nb", 0.4034, 0.7239, 0.3196], ["O", 0.7917, 0.8834, 0.1519], ["O", 0.2892, 0.7519, 0.991], ["Sr", 0.4486, 0.0558, 0.6922], ["Sr", 0.8247, 0.0645, 0.0691], ["O", 0.2503, 0.9768, 0.0446], ["O", 0.0602, 0.3154, 0.6206], ["O", 0.8038, 0.4097, 0.6577], ["O", 0.1942, 0.4402, 0.2138], ["Sr", 0.3433, 0.5398, 0.5949], ["Nb", 0.0696, 0.1209, 0.3586], ["O", 0.8171, 0.0187, 0.6951], ["Sr", 0.6341, 0.3346, 0.5645], ["O", 0.3534, 0.9629, 0.8534], ["Nb", 0.1233, 0.976, 0.129], ["O", 0.2355, 0.7761, 0.7521], ["Sr", 0.657, 0.3225, 0.9868], ["Nb", 0.2322, 0.4127, 0.8753], ["O", 0.2407, 0.133, 0.6874], ["Nb", 0.9638, 0.9607, 0.8156], ["Nb", 0.3007, 0.3605, 0.1414], ["Nb", 0.7863, 0.5606, 0.6266], ["O", 0.6191, 0.2147, 0.3208], ["O", 0.8016, 0.6908, 0.9802], ["O", 0.6955, 0.7351, 0.6302], ["O", 0.5502, 0.7176, 0.4112], ["Nb", 0.8858, 0.5532, 0.9375], ["O", 0.3744, 0.2917, 0.2799], ["O", 0.7443, 0.6665, 0.2261], ["Sr", 0.6198, 0.54, 0.33], ["O", 0.0958, 0.3407, 0.9029], ["O", 0.9548, 0.0232, 0.332], ["O", 0.0531, 0.1092, 0.5183], ["O", 0.8315, 0.4109, 0.9405], ["Nb", 0.7263, 0.7557, 0.1055], ["O", 0.6673, 0.3956, 0.1855], ["O", 0.9627, 0.5635, 0.8089], ["O", 0.0104, 0.1058, 0.794], ["O", 0.5414, 0.9228, 0.5549], ["O", 0.8474, 0.2433, 0.1644], ["O", 0.99, 0.5392, 0.0486], ["O", 0.451, 0.6071, 0.2298], ["Sr", 0.3608, 0.0144, 0.374], ["O", 0.5543, 0.4833, 0.9337], ["O", 0.2467, 0.7241, 0.2711], ["O", 0.5841, 0.7832, 0.0506], ["O", 0.0961, 0.9131, 0.8979], ["O", 0.2939, 0.4744, 0.0163]]}, "structure_after_r2scan": {"lattice_angstrom": [[11.644, 0.128, 0.05], [0.128, 11.696, 0.513], [0.05, 0.513, 12.503]], "sites_fractional": [["O", 0.442, 0.1464, 0.4901], ["Nb", 0.1564, 0.1989, 0.5802], ["Nb", 0.3746, 0.2794, 0.4386], ["O", 0.0863, 0.8135, 0.4648], ["O", 0.7808, 0.3732, 0.3928], ["O", 0.1605, 0.0381, 0.2779], ["O", 0.1364, 0.5662, 0.5287], ["Nb", 0.6127, 0.7848, 0.4983], ["O", 0.6018, 0.9961, 0.8246], ["O", 0.7622, 0.1988, 0.8746], ["Sr", 0.1346, 0.646, 0.1329], ["O", 0.4197, 0.8544, 0.2519], ["O", 0.5433, 0.5048, 0.6672], ["O", 0.3381, 0.2929, 0.8427], ["O", 0.025, 0.6261, 0.3351], ["Nb", 0.776, 0.2719, 0.2823], ["O", 0.2289, 0.2408, 0.0881], ["O", 0.7395, 0.8539, 0.4404], ["Sr", 0.7062, 0.8169, 0.8166], ["O", 0.8398, 0.9514, 0.906], ["O", 0.4399, 0.0857, 0.2288], ["Nb", 0.2537, 0.8569, 0.8906], ["O", 0.9129, 0.6877, 0.5856], ["O", 0.031, 0.0984, 0.0686], ["Sr", 0.4621, 0.9635, 0.0723], ["O", 0.9706, 0.2493, 0.3281], ["O", 0.0442, 0.8504, 0.1595], ["O", 0.3196, 0.6783, 0.4511], ["Sr", 0.1031, 0.6846, 0.6884], ["Sr", 0.9406, 0.3293, 0.7789], ["Nb", 0.5848, 0.572, 0.7901], ["Sr", 0.0265, 0.3306, 0.0901], ["O", 0.2108, 0.1767, 0.4285], ["O", 0.9852, 0.86, 0.7236], ["O", 0.4785, 0.3952, 0.4582], ["O", 0.6191, 0.1862, 0.6762], ["O", 0.7488, 0.5922, 0.7876], ["Nb", 0.7083, 0.1024, 0.7754], ["O", 0.4717, 0.3139, 0.1004], ["O", 0.271, 0.327, 0.5469], ["O", 0.717, 0.5986, 0.4896], ["Sr", 0.909, 0.9186, 0.5485], ["Nb", 0.1456, 0.6822, 0.416], ["O", 0.5193, 0.7042, 0.8302], ["Sr", 0.8936, 0.8008, 0.3071], ["Sr", 0.4504, 0.6223, 0.0193], ["Nb", 0.5411, 0.1988, 0.2016], ["O", 0.6161, 0.1323, 0.0915], ["Sr", 0.9733, 0.4456, 0.4597], ["Sr", 0.1976, 0.1369, 0.8984], ["O", 0.2548, 0.5247, 0.7632], ["Nb", 0.3937, 0.7087, 0.307], ["O", 0.7865, 0.8846, 0.1461], ["O", 0.2805, 0.7394, 0.9982], ["Sr", 0.4417, 0.037, 0.6878], ["Sr", 0.8226, 0.071, 0.0574], ["O", 0.2516, 0.9739, 0.0609], ["O", 0.048, 0.3067, 0.6094], ["O", 0.8319, 0.4457, 0.6303], ["O", 0.1869, 0.4339, 0.1995], ["Sr", 0.3458, 0.5142, 0.5868], ["Nb", 0.0485, 0.1123, 0.3717], ["O", 0.8198, 0.0225, 0.6992], ["Sr", 0.6527, 0.3586, 0.565], ["O", 0.3597, 0.9733, 0.8729], ["Nb", 0.121, 0.9852, 0.1406], ["O", 0.2504, 0.799, 0.7631], ["Sr", 0.6675, 0.328, 0.0005], ["Nb", 0.2526, 0.4135, 0.8758], ["O", 0.2382, 0.1192, 0.6859], ["Nb", 0.9668, 0.9737, 0.816], ["Nb", 0.3056, 0.3523, 0.1426], ["Nb", 0.7899, 0.6029, 0.6201], ["O", 0.6684, 0.1572, 0.3132], ["O", 0.8043, 0.6972, 0.9699], ["O", 0.665, 0.7336, 0.6417], ["O", 0.5364, 0.6989, 0.3975], ["Nb", 0.8964, 0.5612, 0.9263], ["O", 0.3808, 0.2933, 0.2848], ["O", 0.7485, 0.6528, 0.2102], ["Sr", 0.6258, 0.5254, 0.3237], ["O", 0.1099, 0.3438, 0.8976], ["O", 0.9401, 0.007, 0.353], ["O", 0.0413, 0.0893, 0.5258], ["O", 0.846, 0.4139, 0.9421], ["Nb", 0.7319, 0.7561, 0.0947], ["O", 0.654, 0.3567, 0.2117], ["O", 0.9837, 0.5656, 0.8063], ["O", 0.0109, 0.1243, 0.7934], ["O", 0.5041, 0.8942, 0.5264], ["O", 0.8422, 0.2531, 0.1475], ["O", 0.9974, 0.5464, 0.0378], ["O", 0.4453, 0.5967, 0.2202], ["Sr", 0.3556, 0.9916, 0.3848], ["O", 0.5574, 0.4807, 0.9123], ["O", 0.2308, 0.7171, 0.2753], ["O", 0.583, 0.7851, 0.0511], ["O", 0.1018, 0.9274, 0.9027], ["O", 0.3048, 0.4666, 0.011]]}, "run_times": ["r²SCAN and HSE06 on the channel's crystal in our DFT code (8 atoms): 26 s on 16 vCPUs (Intel Xeon).", "melt and quench of the insulator on the channel with PET-MAD, 10 runs (214 atoms): 796 to 1,332 s each on 16 vCPUs (AMD EPYC, Intel Xeon).", "r²SCAN relaxation of the stack in our DFT code, 10 runs (214 atoms): 146 to 898 s each on 16 vCPUs (AMD EPYC, Intel Xeon).", "melt, quench and vibrations of the glass with PET-MAD, on its energy's gradient, 6 runs (99 atoms): 1,878 to 2,005 s each on 4 vCPUs (Intel Xeon).", "r²SCAN relaxation of the glass in our DFT code, 6 runs (99 atoms): 214 to 676 s each on 16 vCPUs (AMD EPYC).", "levels of the glass in our DFT code, once with HSE06 and twice with dielectric-dependent PBE0, 6 runs (99 atoms): 211 to 441 s each on 16 vCPUs (AMD EPYC, Intel Xeon)."]}